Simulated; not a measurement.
{"material": "Hf₅Sn₃ on 6H-SiC(0001)", "family": "contacts to silicon carbide", "design": {"semiconductor": "6H-SiC", "face": "(0001)", "contact": "Hf5Sn3"}, "name": "Hf₅Sn₃ on 6H-SiC(0001)", "semiconductor": "6H-SiC", "semiconductor_face": "(0001)", "contact": "Hf5Sn3", "contact_structure": "relaxed from COD 1523285", "contact_space_group": "P6_3/mcm", "spin": "none, so any magnetic order is left out", "terminating_element": null, "segregated_element": null, "method": "Periodic cells of alternating semiconductor and contact, each with two interfaces and its own orientation of the contact, which takes the strain. The learned potential PET-MAD chose each cell's endings and arrangement. Our DFT code then relaxed all but the semiconductor's middle in r²SCAN (PAW, 480 eV). A barrier joins r²SCAN's Fermi level to the bulk's HSE06 band edges through the electrostatic potential in that middle, with spin–orbit coupling in the valence edge. It is the named face's, and the interface energy is the mean of that face's and the opposite one's. The interface energy is against the bulk semiconductor and the strained contact, whose strain energy is the learned potential's, at the chemical potentials given, which are in the middle of any range that is left free, and against the pure element for any added atoms. That with no reservoir has each cell at the potentials that favour it least, of those that the two crystals allow. A relaxation has settled once its forces are under 0.12 eV/Å and the next step promises under 0.03 eV, or once they are under 0.35 eV/Å and two steps have gained under 0.03 eV.", "check_against_measurements": {"summary": "This method failed its comparison with measurements on such contacts. Against 8 published barriers of cleanly laid or reacted contacts on bare 6H-SiC, it was 0.39 eV off (root mean square), and 0.18 eV too high on average. Seven more, on oxygen-covered 3C-SiC, were 0.71 eV too low. Over all 15, the difference between two contacts was 0.51 eV off, which is worse than the 0.41 eV of predicting none, and had the right sign in only 12 of 23 pairs that differ by 0.2 eV or more. Most compounds, and interface energies, are unchecked. The calculated gaps are 0.11 to 0.14 eV under the measured ones in Hara's thesis (Kyoto University). So these values are this method's, and aren't known to be a real contact's.", "properties": {}}, "notes": ["with one cell, the barrier is that of the arrangement found, and another search could give a different one", "on this polar face the barrier is rough, as the potential's slope in the semiconductor's middle is followed in a straight line to the face", "every interface is clean and at 0 K; the search lets the outer 3 to 4 Å of each crystal mix, which for a reactive metal can take up most or all of the contact, as that may be only 11 Å thick", "the search is short and can miss the lowest arrangement, and the barriers have no image lowering or band bending", "the k-mesh is shifted to leave out the zone's centre, so states at a band's very edge aren't sampled; a negative barrier means that the Fermi level lies in the band, and its size is rough", "VASP supplied the band edges' small steps from the k-mesh to the true extrema, and the spin–orbit shift", "the search could add or remove outer atoms, so the element that meets the contact needn't be the one that usually ends this face"], "electron_barrier_eV": 1.49, "hole_barrier_eV": 1.42, "hse06_band_gap_eV": 2.91, "interface_energy_J_per_m2": 1.66, "interface_energy_with_no_reservoir_J_per_m2": 1.84, "values_are": "means over the cells", "cells_without_a_result": 0, "barrier_standard_error_eV": 0.27, "barrier_standard_error_is": "from the 0.27 eV by which such a contact's cells usually scatter", "chemical_potentials_against_the_elements_eV": {"Si": -0.36, "C": -0.36, "Hf": -0.38, "Sn": -0.64}, "cells": [{"contact_face": "(0001)", "contact_strains_percent": [-3.2, -3.2], "area_angstrom2": 57.4, "formula": "C63Hf29Si62Sn16", "electron_barrier_eV": 1.49, "hole_barrier_eV": 1.42, "interface_energy_J_per_m2": 1.66, "rough_electron_barrier_at_the_opposite_face_eV": 0.96, "k_mesh": [4, 4, 1], "largest_force_eV_per_angstrom": 0.1, "relaxation_settled": true, "thickest_mixed_layer_angstrom": 0.0, "contact_atoms": 45, "contact_atoms_over_3.6_angstrom_from_the_semiconductors": 31, "structure_from_the_learned_potential": {"lattice_angstrom": [[-1.538, 7.993, 0.0], [-6.153, -5.329, 0.0], [1.561, 2.282, 39.4]], "species": ["Hf", "Hf", "Hf", "Sn", "Sn", "Sn", "Sn", "Hf", "Hf", "Hf", "Hf", "Hf", "C", "C", "C", "C", "C", "C", "C", "Si", "Si", "Si", "Si", "Si", "Si", "Si", "C", "C", "C", "C", "C", "C", "C", "Si", "Si", "Si", "Si", "Si", "Si", "Si", "C", "C", "C", "C", "C", "C", "C", "Si", "Si", "Si", "Si", "Si", "Si", "Si", "C", "C", "C", "C", "C", "C", "C", "Si", "Si", "Si", "Si", "Si", "Si", "Si", "C", "C", "C", "C", "C", "C", "C", "Si", "Si", "Si", "Si", "Si", "Si", "Si", "C", "C", "C", "C", "C", "C", "C", "Si", "Si", "Si", "Si", "Si", "Si", "Si", "C", "C", "C", "C", "C", "C", "C", "Si", "Si", "Si", "Si", "Si", "Si", "Si", "C", "C", "C", "C", "C", "C", "C", "Si", "Si", "Si", "Si", "Si", "Si", "Si", "C", "C", "C", "C", "C", "C", "C", "Si", "Si", "Si", "Si", "Si", "Si", "Hf", "Sn", "Sn", "Sn", "Hf", "Hf", "Hf", "Hf", "Hf", "Sn", "Hf", "Hf", "Sn", "Sn", "Hf", "Hf", "Hf", "Hf", "Sn", "Sn", "Sn", "Hf", "Hf", "Hf", "Hf", "Sn", "Hf", "Hf", "Sn", "Sn", "Hf", "Hf", "Hf"], "cartesian_positions_angstrom": [[-1.0, -0.751, -14.901], [-2.847, 1.596, -15.035], [-5.939, -3.387, -14.637], [-1.64, 4.23, -14.857], [-4.03, -1.048, -14.569], [-5.187, 2.6, -13.512], [-3.164, 5.392, -12.768], [-6.198, -0.05, -12.352], [-4.497, -2.7, -12.071], [-1.738, 2.761, -12.136], [0.006, 0.009, -12.045], [-3.143, 0.077, -12.055], [-6.165, -1.766, -10.47], [-4.616, 0.83, -10.414], [-6.188, 3.586, -10.404], [-1.468, 6.255, -10.423], [-1.55, 0.887, -10.437], [-3.124, -1.769, -10.372], [-3.018, 3.519, -10.335], [-4.57, 4.396, -9.789], [-6.089, 1.796, -9.769], [-1.532, 4.484, -9.765], [-1.543, -0.933, -9.775], [-6.175, -3.53, -9.746], [-3.106, 1.778, -9.738], [-4.649, -0.896, -9.702], [-4.617, 4.437, -7.885], [-6.141, 1.788, -7.872], [-1.535, -0.891, -7.889], [-1.527, 4.453, -7.871], [-6.169, -3.544, -7.869], [-3.081, 1.755, -7.857], [-4.631, -0.898, -7.833], [-7.69, 2.664, -7.246], [-3.078, 5.325, -7.243], [-1.547, 2.671, -7.235], [-4.612, 2.666, -7.228], [-4.616, -2.674, -7.23], [-3.078, -0.013, -7.229], [-6.156, 0.012, -7.22], [-4.617, -2.67, -5.345], [-6.155, 0.004, -5.338], [-3.075, -0.005, -5.344], [-4.614, 2.665, -5.343], [-0.002, 0.0, -5.355], [-1.542, 2.668, -5.348], [-3.079, 5.329, -5.353], [-6.157, -3.553, -4.719], [-1.54, 4.443, -4.717], [-4.616, -0.891, -4.717], [-6.154, 1.779, -4.716], [-1.537, -0.89, -4.718], [-3.076, 1.775, -4.717], [-4.615, 4.44, -4.715], [-6.153, -3.553, -2.831], [-1.538, 4.441, -2.831], [-4.615, -0.888, -2.831], [-6.153, 1.776, -2.831], [-1.538, -0.888, -2.831], [-3.077, 1.776, -2.831], [-4.615, 4.441, -2.831], [-1.538, 0.888, -2.204], [-3.077, 3.553, -2.204], [-6.153, -1.776, -2.204], [-1.538, 6.217, -2.204], [-3.077, -1.776, -2.204], [-4.615, 0.888, -2.204], [-6.153, 3.553, -2.204], [-1.538, 0.888, -0.317], [-3.077, 3.553, -0.317], [-6.153, -1.776, -0.317], [-1.538, 6.217, -0.317], [-3.077, -1.776, -0.317], [-4.615, 0.888, -0.317], [-6.153, 3.553, -0.317], [-4.615, -2.664, 0.314], [-6.153, 0.0, 0.314], [-3.077, 0.0, 0.314], [-4.615, 2.664, 0.314], [0.0, 0.0, 0.314], [-1.538, 2.664, 0.314], [-3.077, 5.329, 0.314], [-4.615, -2.664, 2.206], [-6.153, 0.0, 2.206], [-3.077, 0.0, 2.206], [-4.615, 2.664, 2.206], [0.0, 0.0, 2.206], [-1.538, 2.664, 2.206], [-3.077, 5.329, 2.206], [-1.538, 0.888, 2.831], [-3.077, 3.553, 2.831], [-6.153, -1.776, 2.831], [-1.538, 6.217, 2.831], [-3.077, -1.776, 2.831], [-4.615, 0.888, 2.831], [-6.153, 3.553, 2.831], [-1.54, 0.889, 4.721], [-3.077, 3.552, 4.721], [-6.153, -1.776, 4.716], [-1.538, 6.22, 4.721], [-3.075, -1.778, 4.721], [-4.616, 0.89, 4.721], [-6.152, 3.553, 4.721], [-6.154, -3.552, 5.343], [-1.538, 4.442, 5.342], [-4.614, -0.889, 5.343], [-6.153, 1.779, 5.352], [-1.538, -0.887, 5.348], [-3.078, 1.776, 5.352], [-4.614, 4.44, 5.352], [-1.539, 4.445, 7.224], [-4.611, -0.887, 7.226], [-6.153, -3.554, 7.226], [-1.538, -0.885, 7.236], [-3.078, 1.776, 7.251], [-4.615, 4.442, 7.25], [-6.155, 1.781, 7.251], [-1.526, 2.672, 7.858], [-6.153, -0.011, 7.858], [-4.626, -2.656, 7.864], [-4.615, 2.666, 7.872], [-3.076, -0.011, 7.882], [-0.012, 0.009, 7.883], [-3.067, 5.338, 7.875], [-6.174, -0.024, 9.738], [-1.507, 2.659, 9.738], [-4.627, -2.634, 9.748], [-3.139, 0.015, 9.749], [-6.113, -5.281, 9.752], [-3.064, 5.273, 9.737], [-4.616, 2.666, 9.844], [-3.038, 1.769, 10.3], [-6.179, 1.748, 10.303], [-4.626, 4.479, 10.307], [-6.128, -3.53, 10.471], [-1.542, 4.416, 10.45], [-4.645, -0.871, 10.471], [-1.541, -0.892, 10.919], [-6.734, 1.508, 12.922], [-2.573, 1.368, 12.925], [-4.557, 5.055, 12.945], [-1.729, 4.154, 13.293], [-4.782, -0.648, 13.373], [-5.844, -3.57, 13.388], [-1.519, -0.896, 14.445], [-4.617, 2.62, 14.508], [-3.063, 4.602, 15.97], [-1.447, 2.259, 16.025], [-6.492, 0.09, 16.012], [-3.658, 0.308, 16.03], [-7.056, 2.984, 16.046], [-4.314, -2.444, 16.217], [-4.544, 2.642, 17.5], [-1.498, -0.957, 17.488], [-1.758, 4.14, 18.802], [-6.683, 1.337, 18.921], [-2.342, 1.398, 18.925], [-4.548, 5.095, 19.018], [-5.691, -3.777, 19.004], [-4.561, -0.533, 19.008], [-1.448, -0.885, 20.438], [-4.49, 2.529, 20.457], [-2.865, 4.572, 21.701], [-1.326, 2.174, 21.794], [-6.321, -0.009, 21.681], [-3.542, 0.298, 22.108], [-6.94, 2.869, 21.904], [-4.234, -2.488, 21.867], [-4.379, 3.109, 23.533], [-1.398, -1.253, 23.605]]}, "structure_relaxed_in_r2scan": {"lattice_angstrom": [[-1.538, 7.993, 0.0], [-6.153, -5.329, 0.0], [1.496, 2.45, 39.371]], "species": ["Hf", "Hf", "Hf", "Sn", "Sn", "Sn", "Sn", "Hf", "Hf", "Hf", "Hf", "Hf", "C", "C", "C", "C", "C", "C", "C", "Si", "Si", "Si", "Si", "Si", "Si", "Si", "C", "C", "C", "C", "C", "C", "C", "Si", "Si", "Si", "Si", "Si", "Si", "Si", "C", "C", "C", "C", "C", "C", "C", "Si", "Si", "Si", "Si", "Si", "Si", "Si", "C", "C", "C", "C", "C", "C", "C", "Si", "Si", "Si", "Si", "Si", "Si", "Si", "C", "C", "C", "C", "C", "C", "C", "Si", "Si", "Si", "Si", "Si", "Si", "Si", "C", "C", "C", "C", "C", "C", "C", "Si", "Si", "Si", "Si", "Si", "Si", "Si", "C", "C", "C", "C", "C", "C", "C", "Si", "Si", "Si", "Si", "Si", "Si", "Si", "C", "C", "C", "C", "C", "C", "C", "Si", "Si", "Si", "Si", "Si", "Si", "Si", "C", "C", "C", "C", "C", "C", "C", "Si", "Si", "Si", "Si", "Si", "Si", "Hf", "Sn", "Sn", "Sn", "Hf", "Hf", "Hf", "Hf", "Hf", "Sn", "Hf", "Hf", "Sn", "Sn", "Hf", "Hf", "Hf", "Hf", "Sn", "Sn", "Sn", "Hf", "Hf", "Hf", "Hf", "Sn", "Hf", "Hf", "Sn", "Sn", "Hf", "Hf", "Hf"], "cartesian_positions_angstrom": [[-0.905, -0.843, -14.942], [-2.899, 1.499, -15.03], [-6.001, -3.337, -14.63], [-1.762, 4.143, -14.853], [-3.951, -1.15, -14.626], [-5.368, 2.549, -13.706], [-3.168, 5.377, -12.706], [-6.159, -0.034, -12.334], [-4.548, -2.701, -12.058], [-1.717, 2.76, -12.121], [-0.005, 0.022, -12.077], [-3.133, 0.042, -12.07], [-6.16, -1.762, -10.456], [-4.62, 0.838, -10.422], [-6.183, 3.59, -10.394], [-1.487, 6.254, -10.413], [-1.55, 0.892, -10.436], [-3.116, -1.755, -10.352], [-3.031, 3.527, -10.332], [-4.576, 4.412, -9.785], [-6.103, 1.801, -9.779], [-1.54, 4.484, -9.761], [-1.538, -0.918, -9.777], [-6.171, -3.534, -9.749], [-3.113, 1.784, -9.747], [-4.644, -0.884, -9.708], [-4.614, 4.441, -7.882], [-6.139, 1.788, -7.877], [-1.533, -0.884, -7.886], [-1.524, 4.455, -7.869], [-6.168, -3.541, -7.87], [-3.08, 1.758, -7.86], [-4.63, -0.892, -7.838], [-7.686, 2.667, -7.25], [-3.076, 5.33, -7.247], [-1.546, 2.673, -7.238], [-4.612, 2.668, -7.234], [-4.614, -2.67, -7.235], [-3.076, -0.007, -7.232], [-6.154, 0.015, -7.222], [-4.616, -2.668, -5.344], [-6.153, 0.006, -5.336], [-3.074, -0.004, -5.342], [-4.612, 2.667, -5.343], [0.001, 0.002, -5.353], [-1.54, 2.668, -5.346], [-3.077, 5.331, -5.351], [-6.155, -3.552, -4.719], [-1.539, 4.444, -4.716], [-4.615, -0.889, -4.716], [-6.152, 1.78, -4.715], [-1.536, -0.888, -4.718], [-3.076, 1.776, -4.717], [-4.614, 4.442, -4.717], [-6.153, -3.553, -2.831], [-1.538, 4.441, -2.831], [-4.615, -0.888, -2.831], [-6.153, 1.776, -2.831], [-1.538, -0.888, -2.831], [-3.077, 1.776, -2.831], [-4.615, 4.441, -2.831], [-1.538, 0.888, -2.204], [-3.077, 3.553, -2.204], [-6.153, -1.776, -2.204], [-1.538, 6.217, -2.204], [-3.077, -1.776, -2.204], [-4.615, 0.888, -2.204], [-6.153, 3.553, -2.204], [-1.538, 0.888, -0.317], [-3.077, 3.553, -0.317], [-6.153, -1.776, -0.317], [-1.538, 6.217, -0.317], [-3.077, -1.776, -0.317], [-4.615, 0.888, -0.317], [-6.153, 3.553, -0.317], [-4.615, -2.664, 0.314], [-6.153, 0.0, 0.314], [-3.077, 0.0, 0.314], [-4.615, 2.664, 0.314], [0.0, 0.0, 0.314], [-1.538, 2.664, 0.314], [-3.077, 5.329, 0.314], [-4.615, -2.664, 2.206], [-6.153, 0.0, 2.206], [-3.077, 0.0, 2.206], [-4.615, 2.664, 2.206], [0.0, 0.0, 2.206], [-1.538, 2.664, 2.206], [-3.077, 5.329, 2.206], [-1.538, 0.888, 2.831], [-3.077, 3.553, 2.831], [-6.153, -1.776, 2.831], [-1.538, 6.217, 2.831], [-3.077, -1.776, 2.831], [-4.615, 0.888, 2.831], [-6.153, 3.553, 2.831], [-1.538, 0.887, 4.718], [-3.076, 3.552, 4.716], [-6.151, -1.778, 4.715], [-1.534, 6.218, 4.718], [-3.074, -1.78, 4.717], [-4.612, 0.888, 4.716], [-6.15, 3.55, 4.716], [-6.15, -3.556, 5.344], [-1.537, 4.44, 5.344], [-4.611, -0.889, 5.343], [-6.148, 1.776, 5.35], [-1.536, -0.89, 5.349], [-3.076, 1.776, 5.349], [-4.612, 4.437, 5.35], [-1.537, 4.438, 7.225], [-4.609, -0.888, 7.223], [-6.148, -3.558, 7.224], [-1.534, -0.891, 7.234], [-3.073, 1.777, 7.243], [-4.613, 4.439, 7.245], [-6.147, 1.773, 7.245], [-1.519, 2.665, 7.862], [-6.152, -0.018, 7.862], [-4.623, -2.657, 7.862], [-4.61, 2.663, 7.864], [-3.07, -0.009, 7.875], [-0.004, -0.0, 7.877], [-3.066, 5.332, 7.878], [-6.171, -0.034, 9.741], [-1.493, 2.649, 9.743], [-4.622, -2.633, 9.741], [-3.129, 0.029, 9.747], [-6.092, -5.299, 9.751], [-3.068, 5.256, 9.753], [-4.608, 2.66, 9.845], [-3.024, 1.781, 10.291], [-6.163, 1.726, 10.286], [-4.642, 4.472, 10.293], [-6.116, -3.54, 10.496], [-1.529, 4.399, 10.494], [-4.634, -0.877, 10.493], [-1.537, -0.895, 10.878], [-6.703, 1.457, 12.917], [-2.504, 1.387, 12.952], [-4.528, 5.056, 12.933], [-1.691, 4.137, 13.29], [-4.682, -0.602, 13.285], [-5.787, -3.621, 13.303], [-1.487, -0.93, 14.406], [-4.598, 2.634, 14.487], [-3.025, 4.585, 15.992], [-1.48, 2.213, 16.011], [-6.486, 0.146, 15.984], [-3.663, 0.283, 15.992], [-7.062, 3.011, 16.001], [-4.276, -2.462, 16.041], [-4.581, 2.614, 17.446], [-1.5, -0.929, 17.442], [-1.792, 4.142, 18.823], [-6.72, 1.33, 18.88], [-2.387, 1.404, 18.883], [-4.583, 5.097, 18.925], [-5.73, -3.788, 18.874], [-4.593, -0.532, 18.906], [-1.511, -0.896, 20.372], [-4.547, 2.558, 20.378], [-2.928, 4.575, 21.67], [-1.422, 2.164, 21.73], [-6.405, 0.064, 21.63], [-3.63, 0.294, 21.992], [-7.011, 2.929, 21.801], [-4.277, -2.471, 21.771], [-4.467, 2.987, 23.378], [-1.493, -1.182, 23.474]]}}], "notes_on_the_results": {"notes": ["the search could add or remove atoms at the chemical potentials given, as if from a reservoir, and the interface energy includes what that gained; had the two crystals been their only source, with pure elements left over, the same cells would give 1.84 J/m², or less if those elements reacted in turn"]}, "run_times": ["structure search with the learned potential PET-MAD (170 atoms): 944 s on 16 vCPUs (AMD EPYC).", "r²SCAN relaxation in our DFT code (170 atoms): 523 s on 16 vCPUs (Intel Xeon).", "r²SCAN single point in our DFT code (170 atoms): 1,007 s on 16 vCPUs (AMD EPYC)."]}